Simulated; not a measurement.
{"formula": "Ba3HfSn2O9", "space_group": "P-3m1", "property": "refractive index and optical absorption", "method": {"name": "r²SCAN by independent particles, moved to HSE06's gap, without excitons, local fields, phonons or spin–orbit coupling", "program": "dft", "known_error": "In our tests on 54 crystals with direct gaps over 1.2 eV, it missed the refractive index measured below the gap by 3% on average, while Abbe numbers were about a quarter too high, and absorption near the edge was often only half the measured."}, "notes": ["The remaining notes are on the crystal's structure and ground state.", "The gap in r²SCAN is typically 20 to 30% too narrow, by our tests."], "structure": {"cell": {"a": 5.862, "c": 7.181}, "sites": [["Ba", "1a", 0, 0, 0], ["Ba", "2d", "1/3", "2/3", 0.3303], ["Hf", "1b", 0, 0, 0.5], ["Sn", "2d", "1/3", "2/3", 0.833], ["O", "3e", 0.5, 0, 0], ["O", "6i", 0.1671, 0.8329, 0.6673]], "relaxed_in": "r²SCAN", "starting_structure": "a calculated one from the Alexandria database"}, "values": {"refractive_index_at_long_wavelengths": 1.99, "electronic_permittivity": 3.94, "refractive_index_at_589_nm": 2.02, "birefringence_at_long_wavelengths": 0.001, "birefringence_at_589_nm": 0.001, "abbe_number": 41, "onset_of_direct_absorption_at_1_per_μm_eV": 4.75, "onset_above_band_gap_eV": 0.41, "onset_of_direct_absorption_at_10_per_μm_eV": 5.61, "direct_absorption_at_589_nm_per_μm": 0, "efficiency_of_an_ideal_solar_cell_0.5_μm_thick_by_direct_absorption_percent": 0.0}, "ground_state": {"method": "r²SCAN", "program": "dft", "energy_above_hull_meV_per_atom": 0, "magnetic_order": "none"}, "notes_on_the_results": {"notes": ["Every transition is moved up by 0.99 eV, which makes the least direct gap 4.60 eV, as in HSE06. The band gap in HSE06 is 4.34 eV, and without phonons nothing is absorbed between the two.", "The transition across r²SCAN's least direct gap, at Γ, is forbidden or nearly so: its Kane energy 2|p|²/m is under 0.01 eV. The first transition at that point whose mean Kane energy is 1 eV or more lies 0.15 eV higher.", "The polarisations' onsets lie close together: their spread, from where one reaches 1 per μm to where all do, is 0.04 eV.", "Up to 12 eV, the mean ε₂, smoothed, has peaks of 6.3 at 7.9 eV and 5.3 at 9.1 eV.", "The onsets share the error of HSE06's gap. In our tests on crystals other than halides to which it gave 4 to 6 eV, HSE06 missed 14 measured band gaps by 0.4 eV on average, nearly always too narrow, and 28 edges of absorption by as much, either way."]}, "run_times": {"this_property": ["HSE06 single point with band energies (15 atoms, 36 k-points, bands at 2 k-points): 22 s on 16 vCPUs (AMD EPYC).", "r²SCAN single point with independent-particle optics, 2 runs (15 atoms, 100 k-points): 11 s (1 k-point for the optics, 47 empty bands) and 14 min (66 empty bands) on 4 vCPUs (AMD EPYC).", "Together these used 62 vCPU-minutes."]}}